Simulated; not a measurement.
{"formula": "Sr2Pb2GdCu3O8", "space_group": "P4/mmm", "property": "relaxed structure and formation energy", "method": {"name": "r²SCAN+U (U = 3 eV on Cu)", "program": "dft", "known_error": "On oxides, oxysalts and halides of mono- and divalent Cu in our tests, each left out of the fit of its elements' energies, it missed measured formation enthalpies by 0.02 eV per atom on average. Its competing phases and elements may have used one too. Put on one zero, their energies agreed within 0.13 meV per atom in nine of ten, but about one magnetic run in fifty ended in another state."}, "notes": ["A learned potential took the relaxation's first steps, and DFT finished it. No distortion of lower symmetry was looked for, except any that an order of spins or orbitals brings, so the crystal may be unstable against one.", "The values with spin–orbit coupling rest on a further run, with no atom moved and the spins started along c. All the others leave it out. In our tests on four compounds of Pb, formation energies lay 0.12 eV per atom below measured enthalpies on average without the coupling, and 0.03 below with it.", "The hull is built from a list of measured and predicted phases of these elements, in the same method. Most of those were relaxed by a learned potential and then loosely by DFT, which in a few left the potential's cell as it was.", "The energies of the metals with a U, and of O₂, F₂ and Cl₂, each have a shift that is fitted to measured formation enthalpies.", "A label such as Cu1 counts that element's sites, in the structure's order.", "Our list of phases has no other structure of this formula, so none was compared.", "Its gap is called direct or indirect in the zone of the magnetic cell, which is twice as large as the crystal's primitive cell and folds its bands.", "In our tests on ten oxides and oxychlorides of divalent Cu, the gap in r²SCAN with a U missed measured ones by 0.4 eV on average, and was from 1.0 too narrow to 0.4 too wide.", "With spin–orbit coupling a gap in r²SCAN+U is usually too narrow, so it needn't be nearer the real one than the gap without.", "r²SCAN+U can choose the wrong magnetic order, or give one to a crystal that really has none.", "Where Cu is beyond divalent, the gap and the moments can be false: r²SCAN with a U gave both to LaCuO₃, whose films are paramagnetic metals (Wang et al., arXiv:2504.07369, 2025)."], "caution": "Some of these results are doubtful; see the notes after them.", "structure": {"cell": {"a": 3.82, "c": 15.845}, "sites": [["Sr", "2g", 0, 0, 0.2205], ["Pb", "2h", 0.5, 0.5, 0.3865], ["Gd", "1a", 0, 0, 0], ["Cu", "1b", 0, 0, 0.5], ["Cu", "2h", 0.5, 0.5, 0.1067], ["O", "2g", 0, 0, 0.3826], ["O", "2h", 0.5, 0.5, 0.2511], ["O", "4i", 0, 0.5, 0.0938]], "relaxed_in": "r²SCAN+U (U = 3 eV on Cu)", "before_relaxation": {"source": "a calculated one from the Materials Project", "space_group": "P4/mmm", "cell": {"a": 3.846, "c": 16.042}, "sites": [["Sr", "2g", 0, 0, 0.2219], ["Pb", "2h", 0.5, 0.5, 0.3878], ["Gd", "1a", 0, 0, 0], ["Cu", "1b", 0, 0, 0.5], ["Cu", "2h", 0.5, 0.5, 0.1064], ["O", "2g", 0, 0, 0.384], ["O", "2h", 0.5, 0.5, 0.2517], ["O", "4i", 0, 0.5, 0.0937]]}}, "values": {"formation_energy_eV_per_atom": -1.963, "energy_above_hull_meV_per_atom": 13, "band_gap_eV": 0.99, "gap_is_direct": false, "least_direct_gap_eV": 1.0, "density_g_per_cm3": 7.65, "volume_Å3_per_atom": 14.45, "magnetic_order": "antiferromagnetic", "kind_of_order_is_decided_in_this_method": true, "net_moment_μB_per_formula_unit": 0.0, "formation_energy_with_spin_orbit_eV_per_atom": -1.934, "band_gap_with_spin_orbit_eV": 0.88, "dimensions_of_bonding": 3, "is_polar": false, "nearest_neighbours_Å": {"Cu–O": 1.86, "Pb–O": 2.15, "Gd–O": 2.42, "Sr–O": 2.57}, "neighbours": {"Sr": "9 O (1 at 2.57, 4 at 2.74 and 4 at 2.77 Å)", "Pb": "5 O (1 at 2.15 and 4 at 2.70 Å)", "Gd": "8 O at 2.42 Å [GdO₈ cube]", "Cu1": "2 O at 1.86 Å (180° apart)", "Cu2": "5 O (4 at 1.92 and 1 at 2.29 Å) [CuO₅ square pyramid]", "O1": "1 Cu at 1.86 Å, 1 Sr at 2.57 Å and 4 Pb at 2.70 Å", "O2": "1 Pb at 2.15 Å, 1 Cu at 2.29 Å (Pb–O–Cu 180°) and 4 Sr at 2.74 Å", "O3": "2 Cu at 1.92 Å (168° apart), 2 Gd at 2.42 Å and 2 Sr at 2.77 Å"}, "shortest_distances_of_other_pairs_Å": {"Gd–Cu": 3.19, "Pb–Cu": 3.24, "Sr–Cu": 3.25, "Cu–Cu": 3.38, "Sr–Gd": 3.49, "Pb–Pb": 3.6, "Sr–Pb": 3.77, "Sr–Sr": 3.82, "Gd–Gd": 3.82}, "lowest_mixture_of_other_formulas": [{"formula": "SrCuO2", "space_group": "Cmcm", "share_of_atoms": 0.5, "formation_energy_eV_per_atom": -1.993, "structure_is_from": "the Materials Project"}, {"formula": "PbO", "space_group": "P4/nmm", "share_of_atoms": 0.25, "formation_energy_eV_per_atom": -1.322, "structure_is_from": "the Materials Project"}, {"formula": "Gd2O3", "space_group": "Ia-3", "share_of_atoms": 0.156, "formation_energy_eV_per_atom": -3.81, "structure_is_from": "the Materials Project"}, {"formula": "Cu2O", "space_group": "Pn-3m", "share_of_atoms": 0.094, "formation_energy_eV_per_atom": -0.575, "structure_is_from": "the Materials Project"}], "energy_above_that_mixture_meV_per_atom": 13}, "notes_on_the_results": {"notes": ["The formation energy is relative to fcc Sr (ferromagnetic in r²SCAN, unlike the real metal; the moments lower it by about 8 meV per atom), fcc Pb, ferromagnetic hcp Gd, Cu's fitted energy and O₂'s fitted energy.", "The relaxed crystal is itself among the listed phases, one from the Materials Project, and the Materials Project or the COD lists a sample in its space group.", "Occupations of the d shells' natural orbitals, out of 1 for each spin, with U = 3 eV on Cu: Cu1, 1.00 × 2, 0.99 × 2, 0.86 in both spins; Cu2, majority 1.00 × 3, 0.98, 0.97 and minority 1.00 × 3, 0.97, 0.43.", "The electrons with a U may settle in several states, and this is the lowest that a search found in this cell.", "Its band edges weren't searched for again with spin–orbit coupling, so its gap with that may be too wide."]}, "run_times": {"relaxation_and_ground_state": ["r²SCAN+U single point, 8 runs (spin-polarised): from 14 s (16 atoms, 36 k-points) to 49 s (16 atoms, 144 k-points, light settings) on 4 vCPUs (AMD EPYC), summing to 5.3 min.", "r²SCAN+U single point, 9 runs (spin-polarised): from 21 s (32 atoms, 72 k-points, light settings) to 56 s (32 atoms, 100 k-points) on 16 vCPUs (AMD EPYC), summing to 5.4 min.", "r²SCAN+U search for the lowest filling of the orbitals, 2 runs (spin-polarised, light settings): 65 s (32 atoms, 9 k-points) and 97 s (16 atoms, 16 k-points) on 4 vCPUs (AMD EPYC).", "r²SCAN+U single point (16 atoms, 36 k-points, spin-polarised): 47 s on 4 vCPUs (AMD EPYC).", "r²SCAN+U relaxation, 2 runs (spin-polarised): 44 s (16 atoms, 196 k-points, 9 steps) and 44 s (32 atoms, 18 k-points, 6 steps) on 16 vCPUs (AMD EPYC).", "r²SCAN+U single point with band energies, 3 runs (32 atoms, spin-polarised): from 27 s (16 k-points, bands at 11 k-points) to 89 s (100 k-points, bands at 25 k-points) on 16 vCPUs (AMD EPYC), summing to 2.8 min.", "r²SCAN+U+SOC single point with band energies (32 atoms, 16 k-points, bands at 11 k-points): 9.9 min on 16 vCPUs (AMD EPYC).", "Together these used 5.8 vCPU-hours."]}}